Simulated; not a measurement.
{"formula": "BaMg2InSn", "space_group": "P4/nmm", "property": "relaxed structure and formation energy", "method": {"name": "r²SCAN", "program": "dft", "known_error": "On alloys and other crystals with few anions or none in our tests, it missed measured formation enthalpies by 0.05 eV per atom and volumes by 1.5% on average. Its competing phases and elements may have used any of our builds. Put on one zero, their energies agreed within 0.13 meV per atom in nine of ten, but about one magnetic run in fifty ended in another state."}, "notes": ["A learned potential took the relaxation's first steps, and DFT finished it. No distortion of lower symmetry was looked for, except any that an order of spins or orbitals brings, so the crystal may be unstable against one.", "The values with spin–orbit coupling rest on a further run, with no atom moved. All the others leave it out.", "The hull is built from a list of measured and predicted phases of these elements, in the same method. Most of those were relaxed by a learned potential and then loosely by DFT, which in a few left the potential's cell as it was.", "The states at the Fermi level are averaged over about 0.1 eV.", "A label such as Mg1 counts that element's sites, in the structure's order.", "Our list of phases has no other structure of this formula, so none was compared.", "r²SCAN puts grey tin, the reference for Sn, about 0.1 eV per atom too far below white tin, the metal (against the real difference in Mehl et al., arXiv:2010.07168). So a metal's formation energy can be about 0.1 eV too high for each Sn atom, as our fit to measured intermetallics also finds, with a wide scatter. That changes its energy above the hull only where elemental Sn is a competing phase."], "structure": {"origin_choice": 2, "cell": {"a": 4.835, "c": 12.53}, "sites": [["Ba", "2c", 0.25, 0.25, 0.2438], ["Mg", "2a", 0.75, 0.25, 0], ["Mg", "2c", 0.25, 0.25, 0.6378], ["In", "2b", 0.75, 0.25, 0.5], ["Sn", "2c", 0.25, 0.25, 0.8657]], "relaxed_in": "r²SCAN", "before_relaxation": {"source": "a calculated one from the Open Quantum Materials Database", "space_group": "P4/nmm", "origin_choice": 2, "cell": {"a": 4.854, "c": 12.523}, "sites": [["Ba", "2c", 0.25, 0.25, 0.2451], ["Mg", "2a", 0.75, 0.25, 0], ["Mg", "2c", 0.25, 0.25, 0.6372], ["In", "2b", 0.75, 0.25, 0.5], ["Sn", "2c", 0.25, 0.25, 0.865]]}}, "values": {"formation_energy_eV_per_atom": -0.517, "energy_above_hull_meV_per_atom": 0, "cohesive_energy_eV_per_atom": 2.74, "band_gap_eV": 0.0, "states_at_fermi_level_per_eV_per_atom": 0.31, "unenhanced_sommerfeld_coefficient_mJ_per_K2_per_mol_of_atoms": 0.74, "density_g_per_cm3": 4.76, "volume_Å3_per_atom": 29.3, "magnetic_order": "none", "formation_energy_with_spin_orbit_eV_per_atom": -0.521, "band_gap_with_spin_orbit_eV": 0.0, "states_at_fermi_level_with_spin_orbit_per_eV_per_atom": 0.28, "dimensions_of_bonding": 3, "is_polar": false, "nearest_neighbours_Å": {"Mg–Sn": 2.86, "Mg–In": 2.97, "Ba–Sn": 3.68}, "neighbours": {"Ba": "4 Sn at 3.68 Å, 8 Mg (4 at 3.73 and 4 at 3.90 Å) and 4 In at 4.02 Å", "Mg1": "4 Sn at 2.95 Å, 4 Mg at 3.42 Å and 4 Ba at 3.90 Å", "Mg2": "1 Sn at 2.86 Å, 4 In at 2.97 Å and 4 Ba at 3.73 Å", "In": "4 Mg at 2.97 Å, 4 In at 3.42 Å and 4 Ba at 4.02 Å [distorted cuboctahedron]", "Sn": "5 Mg (1 at 2.86 and 4 at 2.95 Å) and 4 Ba at 3.68 Å"}, "lowest_mixture_of_other_formulas": [{"formula": "Ba3Mg20In14", "space_group": "Pm-3m", "share_of_atoms": 0.322, "formation_energy_eV_per_atom": -0.278, "structure_is_by_analogy": true}, {"formula": "BaMgSn", "space_group": "P4/nmm", "share_of_atoms": 0.287, "formation_energy_eV_per_atom": -0.699}, {"formula": "BaMg2Sn2", "space_group": "P4/nmm", "share_of_atoms": 0.261, "formation_energy_eV_per_atom": -0.578, "structure_is_from": "the Materials Project"}, {"formula": "BaMgIn3", "space_group": "I-4m2", "share_of_atoms": 0.13, "formation_energy_eV_per_atom": -0.5, "structure_is_from": "the Materials Project"}], "energy_above_that_mixture_meV_per_atom": -11}, "notes_on_the_results": {"notes": ["The formation energy is relative to bcc Ba, hcp Mg, tetragonal In and grey Sn.", "The relaxed crystal is itself among the listed phases, one from OQMD.", "No lower state came from starting with parallel or opposed spins."]}, "run_times": {"relaxation_and_ground_state": ["The learned potential PET-MAD, first guess at the structure, which DFT may not use (10 atoms): 15 s on 4 vCPUs (AMD EPYC).", "r²SCAN single point, 9 runs: from 7 s (10 atoms, 100 k-points, light settings) to 29 s (20 atoms, 50 k-points, spin-polarised, light settings) on 4 vCPUs, summing to 1.9 min.", "r²SCAN single point, 2 runs (20 atoms, spin-polarised, light settings): 15 s (75 k-points) and 18 s (64 k-points) on 16 vCPUs (AMD EPYC).", "r²SCAN relaxation (10 atoms, 128 k-points, 5 steps): 10 s on 16 vCPUs (AMD EPYC).", "r²SCAN single point with band energies (10 atoms, 144 k-points, bands at 106 k-points): 10 s on 16 vCPUs (AMD EPYC).", "r²SCAN single point with density of states (10 atoms, 72 k-points, 576-point k-mesh for the density of states): 23 s on 4 vCPUs (AMD EPYC).", "r²SCAN+SOC single point with density of states (10 atoms, 72 k-points, 576-point k-mesh for the density of states): 26 s on 16 vCPUs (AMD EPYC).", "Together these used 31 vCPU-minutes."]}}